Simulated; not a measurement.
{"material": "amorphous SiO₂/largely crystalline HfO₂ with an oxide layer of 75% Ga and 25% Ti", "family": "dipole layers between amorphous silica and largely crystalline hafnia", "design": {"dopant": "Ga", "codopant": "Ti", "share": 25}, "added_cations_1e14_per_cm2": {"Ga": 5.44, "Ti": 1.81}, "method": "Learned potentials made this structure. NEP89 quenched the two films, and PET-MAD relaxed them, and then, with every mass set to 25 u, melted the middle of the stack at 5000 K, held it at 3200 K for 4.5 ps, cooled it to 1400 K in 9 ps and then to 100 K, and relaxed it. r²SCAN at 500 eV (PAW, Γ point, dipole correction) then relaxed it for up to 12 steps, towards 0.12 eV/Å. Atoms tagged 0 stayed where the potentials put them, and those tagged 2 moved as one body. The undoped stacks' and crystalline oxides' values were calculated beforehand in the DFT code, with the same PAW files. A threshold shift is the vacuum step of a blank, which is the same stack with a layer of HfO₂, less this stack's.", "check_against_measurements": "This method missed its check: for six elements, differences between mean shifts were 0.32 V off, where 0.25 was allowed and predicting no change gives 0.44. That supports a large change's direction, and not its size. The other quantities are unchecked. No measured shift was compared for Ga. Measured with Ti alone, in other stacks: about +0.25 V for 1 nm of its oxide (Maeng et al., Applied Physics Letters 96, 082905, 2010).", "limits": "There is no silicon channel, gate metal or fixed charge, and the layer was put at the interface by hand. The potentials have no explicit long-range electrostatics. PET-MAD's energies favour large dipoles more than r²SCAN's do, so it probably exaggerates differences between layers. The slab's free faces can set its gap. The melt's height is fixed by an assumed volume for each oxide, which the added thickness mostly repeats.", "note": "This is one small glass. Its step scatters from glass to glass by 0.6 to 1.2 V, depending on the layer, so only the mean of many is a prediction. A state's shares are as the DFT code divides it among the atoms, and another division would give other shares.", "zero_of_the_shifts": "The blank only adds HfO₂ to HfO₂, which should shift nothing, yet its vacuum step lies 0.26 ± 0.05 V from that of the stack with no layer, for an unknown cause. So the zero of these shifts is unsure by about that much, and those from the blank were mostly more negative than the measured ones.", "threshold_shift_of_all_cells_V": {"mean": 0.077, "standard_error": 0.066, "cells": 128, "mean_from_the_stack_with_no_layer": 0.342}, "r2SCAN": {"vacuum_step_hafnia_less_silica_eV": -2.43, "slab_gap_eV": 3.363, "highest_filled_state_shares": {"O": 0.96, "Si": 0.02, "Hf": 0.01, "Ga": 0.01, "Ti": 0.0}, "lowest_empty_state_shares": {"O": 0.19, "Si": 0.0, "Hf": 0.02, "Ga": 0.02, "Ti": 0.77}, "threshold_shift_V": 0.822, "largest_force_left_eV_per_angstrom": 0.065, "dopants": {"Ga": {"effective_coordination_number": 4.45, "oxygen_bond_angstrom": 1.896, "share_of_its_oxygens_on_Si": 0.39, "share_of_its_oxygens_on_Hf": 0.65}, "Ti": {"effective_coordination_number": 4.56, "oxygen_bond_angstrom": 1.902, "share_of_its_oxygens_on_Si": 0.1, "share_of_its_oxygens_on_Hf": 0.6}}, "Si_O_Si_bridges": 42, "oxygens_on_one_Si": 12, "O_O_bonds": 0}, "structure_from_the_learned_potentials": {"cell_angstrom": [10.5, 10.5, 29.0], "elements": "O O O Si O Si O Si O O O Si Si O Si O Si O O Si O O O Si Si O O O Si Si O Si O Si O Si O Si O Si O O Si O Si O O O O Si O O O O O O O O O O Si O Si O Si O O O O O Si O Hf Hf O Hf O O O O O O Hf O Hf Hf O Hf O Hf O O O O O Hf Hf Hf O O Hf O Hf O O O O Hf Hf O O O Hf O O O Hf O O Hf O O O Hf O O O O O O Hf O Hf O O O Hf O O Hf O O Hf O O Ga O O Ga O O O Ti Ti Ga O Ga Ga O O O O Ga O O", "tags": "111010011010001111101001000000111001010101100100101101010011110010001110222112122122121111221112111212121121212122121122212221212111212212121221111111111111111111111", "positions_angstrom": [[2.484, 5.774, 10.09], [5.022, 3.743, 13.706], [4.634, 0.325, 10.018], [3.048, 6.274, 8.661], [7.251, 5.57, 12.434], [3.704, 4.766, 6.195], [3.866, 1.414, 7.706], [4.474, 4.009, 12.238], [8.351, 8.25, 12.111], [5.513, 8.206, 5.581], [9.456, 7.898, 16.572], [8.765, 9.824, 6.514], [5.03, 0.634, 8.523], [2.208, 0.648, 5.757], [2.8, 9.132, 11.671], [7.627, 0.8, 16.465], [5.686, 7.405, 9.205], [0.258, 8.763, 13.006], [8.921, 1.806, 9.883], [8.962, 6.721, 6.705], [4.416, 9.15, 11.88], [8.94, 5.704, 7.984], [10.147, 10.12, 5.669], [2.542, 6.029, 11.691], [7.987, 1.631, 8.5], [7.657, 6.452, 5.734], [0.04, 3.918, 9.142], [5.44, 9.821, 7.631], [5.764, 9.775, 6.024], [8.961, 4.293, 8.781], [2.187, 10.302, 12.622], [6.148, 0.691, 15.649], [0.896, 1.183, 9.456], [3.611, 1.467, 6.106], [2.461, 5.691, 5.592], [5.563, 9.869, 10.975], [8.666, 0.412, 7.703], [1.593, 3.355, 12.444], [1.766, 6.825, 7.839], [0.974, 10.05, 9.406], [6.324, 6.992, 7.778], [8.055, 4.493, 10.112], [4.801, 3.476, 15.259], [6.371, 1.542, 8.573], [6.106, 6.777, 6.173], [0.481, 2.733, 11.447], [8.414, 3.063, 7.851], [5.112, 5.533, 5.77], [2.288, 9.455, 10.146], [1.471, 6.856, 6.23], [6.206, 8.726, 9.982], [10.246, 9.337, 10.313], [4.819, 0.511, 5.429], [4.002, 5.562, 12.194], [8.879, 8.308, 7.11], [5.999, 6.154, 10.154], [3.632, 4.993, 7.816], [3.628, 3.132, 5.783], [2.351, 7.592, 12.017], [1.219, 2.466, 13.796], [9.645, 9.165, 11.846], [6.688, 0.28, 11.631], [1.202, 9.896, 6.176], [1.726, 8.403, 5.696], [6.801, 5.036, 10.992], [1.096, 9.805, 7.78], [4.09, 7.516, 8.859], [7.354, 10.024, 5.697], [5.712, 3.815, 11.212], [3.146, 3.073, 11.987], [10.466, 2.414, 9.95], [10.402, 6.494, 5.963], [4.194, 9.354, 23.137], [9.45, 9.349, 23.149], [5.34, 0.601, 23.571], [3.092, 9.494, 19.448], [1.761, 4.02, 19.859], [0.414, 2.349, 21.753], [3.291, 3.152, 15.663], [5.666, 5.852, 21.752], [5.336, 4.103, 23.566], [1.833, 2.122, 17.798], [4.19, 5.85, 23.136], [8.196, 2.349, 21.566], [3.168, 9.352, 16.217], [1.531, 0.601, 22.035], [7.237, 6.056, 17.696], [0.652, 0.378, 13.699], [9.477, 6.603, 14.358], [8.448, 6.021, 19.406], [0.417, 9.35, 21.754], [8.192, 5.852, 21.566], [1.652, 0.579, 19.949], [9.472, 4.27, 19.652], [4.223, 3.822, 19.008], [1.526, 7.599, 22.031], [5.922, 4.459, 18.051], [3.09, 2.234, 19.438], [9.411, 0.224, 12.397], [2.9, 0.605, 23.51], [0.602, 7.456, 17.787], [0.093, 7.595, 23.564], [3.072, 5.702, 19.361], [5.336, 7.601, 23.568], [9.639, 7.662, 19.337], [7.354, 0.622, 19.864], [8.154, 0.601, 23.528], [5.671, 7.55, 16.983], [4.191, 2.35, 23.139], [1.474, 7.959, 15.909], [2.939, 5.847, 21.548], [5.291, 4.696, 16.199], [1.528, 4.099, 22.032], [2.945, 9.361, 21.549], [9.796, 5.664, 17.575], [5.671, 9.354, 21.758], [8.173, 2.489, 19.448], [10.404, 2.928, 16.305], [2.897, 4.102, 23.505], [9.448, 2.346, 23.149], [0.411, 5.848, 21.749], [7.131, 8.915, 17.571], [8.151, 7.601, 23.522], [6.782, 4.101, 22.048], [0.093, 4.098, 23.567], [4.748, 0.117, 16.193], [2.944, 2.348, 21.548], [1.716, 9.561, 17.911], [2.897, 7.603, 23.5], [9.995, 2.071, 18.81], [8.086, 9.253, 19.385], [7.464, 3.108, 17.668], [9.446, 5.847, 23.148], [6.928, 4.205, 19.923], [8.15, 4.1, 23.522], [8.2, 9.358, 21.566], [0.348, 3.938, 18.218], [0.098, 0.598, 23.569], [1.726, 5.687, 17.9], [6.786, 0.602, 22.052], [4.172, 8.724, 17.98], [5.67, 2.351, 21.758], [6.781, 7.602, 22.049], [4.766, 6.246, 18.416], [4.36, 7.929, 15.589], [7.698, 0.652, 13.094], [2.081, 7.549, 19.746], [9.555, 10.056, 18.167], [8.644, 9.7, 16.511], [7.082, 7.572, 19.976], [8.223, 4.45, 15.491], [8.498, 2.013, 14.156], [8.507, 2.689, 15.788], [8.503, 6.155, 15.997], [1.728, 2.28, 15.77], [1.856, 0.428, 15.399], [0.584, 0.612, 18.374], [10.477, 8.126, 14.791], [7.094, 7.114, 15.235], [6.597, 10.377, 14.332], [4.208, 0.654, 19.41], [5.923, 2.304, 15.522], [7.913, 6.946, 13.347], [9.824, 9.944, 15.069], [1.477, 5.0, 12.439]]}, "structure_after_r2SCAN": {"cell_angstrom": [10.5, 10.5, 29.0], "elements": "O O O Si O Si O Si O O O Si Si O Si O Si O O Si O O O Si Si O O O Si Si O Si O Si O Si O Si O Si O O Si O Si O O O O Si O O O O O O O O O O Si O Si O Si O O O O O Si O Hf Hf O Hf O O O O O O Hf O Hf Hf O Hf O Hf O O O O O Hf Hf Hf O O Hf O Hf O O O O Hf Hf O O O Hf O O O Hf O O Hf O O O Hf O O O O O O Hf O Hf O O O Hf O O Hf O O Hf O O Ga O O Ga O O O Ti Ti Ga O Ga Ga O O O O Ga O O", "tags": "111010011010001111101001000000111001010101100100101101010011110010001110222112122122121111221112111212121121212122121122212221212111212212121221111111111111111111111", "positions_angstrom": [[2.53, 5.76, 10.104], [5.1, 3.462, 13.514], [4.608, 0.31, 10.008], [3.048, 6.274, 8.661], [7.22, 5.484, 12.406], [3.704, 4.766, 6.195], [3.866, 1.414, 7.706], [4.487, 3.907, 12.113], [8.353, 8.215, 12.02], [5.513, 8.206, 5.581], [9.608, 7.771, 16.384], [8.765, 9.824, 6.514], [5.03, 0.634, 8.523], [2.208, 0.648, 5.757], [2.839, 9.077, 11.643], [7.759, 0.698, 16.354], [5.686, 7.411, 9.192], [0.313, 8.704, 12.811], [8.914, 1.803, 9.884], [8.962, 6.721, 6.705], [4.456, 9.11, 11.839], [8.94, 5.704, 7.984], [10.147, 10.12, 5.669], [2.604, 5.984, 11.706], [7.987, 1.631, 8.5], [7.657, 6.452, 5.734], [0.04, 3.918, 9.142], [5.44, 9.821, 7.631], [5.764, 9.775, 6.024], [8.961, 4.293, 8.781], [2.257, 10.258, 12.601], [6.282, 0.616, 15.544], [0.898, 1.159, 9.49], [3.611, 1.467, 6.106], [2.461, 5.691, 5.592], [5.573, 9.861, 10.932], [8.666, 0.412, 7.703], [1.611, 3.335, 12.368], [1.766, 6.825, 7.839], [0.976, 10.027, 9.384], [6.324, 6.992, 7.778], [8.065, 4.495, 10.105], [4.936, 3.38, 15.09], [6.371, 1.542, 8.573], [6.106, 6.777, 6.173], [0.438, 2.724, 11.445], [8.414, 3.063, 7.851], [5.112, 5.533, 5.77], [2.265, 9.399, 10.149], [1.471, 6.856, 6.23], [6.231, 8.74, 9.937], [10.214, 9.278, 10.179], [4.819, 0.511, 5.429], [4.038, 5.462, 12.238], [8.879, 8.308, 7.11], [6.001, 6.182, 10.164], [3.632, 4.993, 7.816], [3.628, 3.132, 5.783], [2.447, 7.542, 12.06], [1.317, 2.417, 13.718], [9.655, 9.103, 11.71], [6.687, 0.304, 11.56], [1.202, 9.896, 6.176], [1.726, 8.403, 5.696], [6.782, 5.012, 10.938], [1.096, 9.805, 7.78], [4.09, 7.516, 8.859], [7.354, 10.024, 5.697], [5.688, 3.787, 11.045], [3.128, 3.038, 11.825], [10.458, 2.405, 9.934], [10.402, 6.494, 5.963], [4.442, 9.217, 22.909], [9.699, 9.212, 22.922], [5.588, 0.464, 23.343], [3.287, 9.35, 19.217], [1.989, 3.878, 19.643], [0.662, 2.212, 21.525], [3.44, 3.093, 15.563], [5.914, 5.716, 21.524], [5.585, 3.967, 23.339], [2.013, 1.998, 17.604], [4.438, 5.714, 22.909], [8.444, 2.212, 21.338], [3.32, 9.244, 15.983], [1.78, 0.464, 21.807], [7.422, 5.929, 17.481], [0.676, 0.347, 13.571], [9.568, 6.521, 14.147], [8.645, 5.878, 19.177], [0.665, 9.214, 21.526], [8.44, 5.716, 21.338], [1.864, 0.439, 19.723], [9.686, 4.133, 19.449], [4.442, 3.677, 18.771], [1.774, 7.463, 21.803], [6.118, 4.336, 17.801], [3.313, 2.094, 19.21], [9.456, 0.165, 12.254], [3.148, 0.469, 23.282], [0.771, 7.333, 17.553], [0.342, 7.458, 23.337], [3.27, 5.563, 19.127], [5.584, 7.464, 23.34], [9.831, 7.527, 19.115], [7.56, 0.487, 19.657], [8.403, 0.464, 23.3], [5.813, 7.411, 16.721], [4.439, 2.214, 22.911], [1.601, 7.838, 15.676], [3.187, 5.711, 21.32], [5.459, 4.649, 15.956], [1.776, 3.962, 21.804], [3.193, 9.225, 21.322], [9.976, 5.53, 17.353], [5.92, 9.217, 21.53], [8.375, 2.344, 19.227], [10.56, 2.829, 16.16], [3.145, 3.965, 23.278], [9.696, 2.21, 22.921], [0.66, 5.711, 21.521], [7.28, 8.78, 17.366], [8.399, 7.465, 23.295], [7.03, 3.965, 21.82], [0.341, 3.961, 23.339], [4.854, 0.06, 16.043], [3.192, 2.212, 21.321], [1.887, 9.412, 17.704], [3.145, 7.466, 23.272], [10.194, 1.919, 18.631], [8.273, 9.11, 19.158], [7.702, 3.019, 17.454], [9.694, 5.71, 22.92], [7.139, 4.079, 19.689], [8.398, 3.963, 23.294], [8.448, 9.222, 21.339], [0.549, 3.809, 18.02], [0.346, 0.461, 23.342], [1.906, 5.56, 17.688], [7.034, 0.465, 21.824], [4.327, 8.577, 17.724], [5.919, 2.214, 21.531], [7.029, 7.465, 21.821], [4.951, 6.108, 18.19], [4.518, 7.85, 15.324], [7.77, 0.598, 12.964], [2.306, 7.41, 19.547], [9.737, 9.925, 17.958], [8.76, 9.585, 16.324], [7.287, 7.427, 19.756], [8.396, 4.348, 15.283], [8.658, 1.894, 14.034], [8.678, 2.607, 15.65], [8.685, 6.044, 15.808], [1.901, 2.176, 15.595], [1.921, 0.328, 15.273], [0.776, 0.475, 18.146], [10.606, 8.017, 14.562], [7.225, 7.018, 15.074], [6.723, 10.299, 14.229], [4.407, 0.504, 19.191], [6.063, 2.238, 15.458], [7.932, 6.889, 13.222], [9.918, 9.82, 14.892], [1.508, 4.971, 12.434]]}, "run_times": ["melt and quench of 2 cells with the learned potential PET-MAD, 64 runs (165 atoms): 2,139 to 5,651 s each on 4 vCPUs (AMD EPYC, Intel Xeon).", "r²SCAN relaxation, 128 runs (165 atoms): 107 to 778 s each on 16 vCPUs (AMD EPYC, Intel Xeon).", "HSE06 single point, 4 runs (165 atoms): 545 to 797 s each on 16 vCPUs (AMD EPYC)."]}